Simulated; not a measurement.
{"reaction": "AlMe2(iBu) → AlMe2 + iBu", "what": "Loss of iBu from isobutyldimethylaluminium as a radical, in the gas", "ligands": {"Me": "methyl", "iBu": "isobutyl"}, "about": "Each species is calculated as one uncharged molecule in vacuum, in its lowest form found, whatever its form in a real solid, liquid or vapour. Molecules are chosen to fill series, and some have never been made.", "series": ["Loss of iBu from MMe2(iBu) as a radical, in the gas", "Loss of X from AlMe2X as a radical, in the gas", "Loss of iBu from Al(iBu)Z2 as a radical, in the gas"], "method": {"program": "The DFT code, in Gaussian basis sets, with all electrons and scalar relativity (X2C).", "structures": "Shapes, conformers and spins were searched with the learned potential OrbMol-v2. The lowest few of each spin were then relaxed in PBE0-D3(BJ), which also gave the harmonic vibrations. That used x2c-TZVPPall on C and H, and the energies' basis on other atoms.", "energies": "Single points on those structures, each with a search for lower electronic states, in x2c-TZVPPall (quadruple zeta from K on) with added diffuse functions, and with no counterpoise correction. Open shells are unrestricted, and so is a singlet where that lowers it. Each species has the spin that is lowest in ωB97M-V, which is the main method. ωB97M(2) is a double hybrid.", "CCSD(T)": "On restricted Hartree–Fock orbitals, in x2c-TZVPPall, plus MP2's change on going to x2c-QZVPPall with added diffuse functions. Hf to Hg instead have cc-pwCVTZ-PP and cc-pwCVQZ-PP, with core potentials. The valence is correlated, with any shells just under it, and the rest is frozen. It isn't extrapolated to a complete basis.", "thermal_terms": "An ideal gas at 1 bar, of rigid rotors with PBE0-D3(BJ)'s unscaled harmonic vibrations. The entropy of modes under about 100 cm⁻¹ is damped by Grimme's formula. Only one conformer counts, so entropies and free energies of floppy molecules are rough. All the methods share these terms, and the spin–orbit shift.", "charges_and_bond_orders": "Intrinsic charges and spin populations come from the DFT code's own form of intrinsic atomic orbitals, and bond orders are Wiberg–Mayer indices in similar orbitals.", "spin_orbit_coupling": "Only degenerate radicals' first-order lowering is counted, from their PBE0 orbitals, or for a free atom from the DFT code's built-in PBE atom."}, "check_against_measurements": "This reaction counts as unchecked, as the check had too few cases like it. On 36 measured main-group bond enthalpies (nearly all to H, halogens or alkyls, and none of them to Ga or In), ωB97M-V is off by a mean of 10 kJ/mol (3.1%), and passes the marks that were set beforehand.", "check_of_the_search": "Of 139 random reactions that were searched again, with 2.5 times the effort and other random starts, 0 of 263 species and 2 of 32 saddles came out over 4 kJ/mol lower. The largest fall in a barrier was 41 kJ/mol (13%). The reaction enthalpies moved by a mean of 0.1 kJ/mol (0.04%). That leaves out 1 whose repeat hadn't ended.", "products_less_reactants": {"enthalpy_at_298_K_kJ_per_mol": {"ωB97M-V": 338.8, "PBE0-D3(BJ)": 312.0, "r²SCAN-D4": 299.8, "ωB97M(2)": 335.0, "CCSD(T)": 329.2}, "agreement": "The 5 values agree on its sign. They span 39 kJ/mol, or 12% of ωB97M-V's.", "its_parts_kJ_per_mol": {"ωB97M-V electronic energy": 350.4, "spin–orbit shift": 0.0, "PBE0-D3(BJ) zero-point energy": -13.8, "heating to 298 K": 2.2}, "PBE0-D3(BJ)_entropy_at_298_K_J_per_mol_K": 177, "ωB97M-V_Gibbs_energy_at_1_bar_kJ_per_mol": {"298 K": 286, "500 K": 248, "700 K": 210}, "D3(BJ)_dispersion's_part_of_PBE0's_value_kJ_per_mol": 10.7}, "the_broken_bond_in_PBE0-D3(BJ)": {"ligand": "iBu", "distances_Å": {"Al–C": 1.966}, "bond_order": 0.81, "relaxed_force_constant_N_per_m": 217, "ligand's_intrinsic_charge_e": -0.37, "ligand's_Bader_charge_e": -0.76, "electronic_energy_to_part_the_unrelaxed_fragments_kJ_per_mol": 364, "their_relaxation_afterwards_kJ_per_mol": {"the rest": -1, "the ligand": -40}}, "ceilings_on_the_rate": {"method": "A rough ceiling, as no path was searched: the equilibrium constant, times the rate at which the two products would rejoin if every collision of hard spheres 5 Å across did so, and at most kT/h. A barrier to rejoining, a change of spin or the need to line up makes the real rate lower, perhaps by powers of ten. It's the forward rate alone, in the high-pressure limit, so a small molecule at a reactor's pressure can be far slower, and a surface far faster. The rates aren't checked against measurements, and an error of 10 kJ/mol changes one 8-fold at 300 °C. The methods share their entropies, whose error can be tenfold too, and isn't in the spread.", "200 °C": {"log10_of_the_rate_per_s": {"ωB97M-V": -18.1, "PBE0-D3(BJ)": -15.1, "r²SCAN-D4": -13.8, "ωB97M(2)": -17.6, "CCSD(T)": -17.0}, "spread_across_methods_in_powers_of_ten": 4.3, "in_ωB97M-V": {"set_by": "the products' parting", "ΔH_kJ_per_mol": 338, "log10_of_the_prefactor_of_exp(−ΔH/RT)_per_s": 19.3}}, "300 °C": {"log10_of_the_rate_per_s": {"ωB97M-V": -11.5, "PBE0-D3(BJ)": -9.1, "r²SCAN-D4": -7.9, "ωB97M(2)": -11.2, "CCSD(T)": -10.6}, "spread_across_methods_in_powers_of_ten": 3.6, "in_ωB97M-V": {"set_by": "the products' parting", "ΔH_kJ_per_mol": 337, "log10_of_the_prefactor_of_exp(−ΔH/RT)_per_s": 19.3}}, "400 °C": {"log10_of_the_rate_per_s": {"ωB97M-V": -6.9, "PBE0-D3(BJ)": -4.8, "r²SCAN-D4": -3.9, "ωB97M(2)": -6.6, "CCSD(T)": -6.1}, "spread_across_methods_in_powers_of_ten": 3.0, "in_ωB97M-V": {"set_by": "the products' parting", "ΔH_kJ_per_mol": 336, "log10_of_the_prefactor_of_exp(−ΔH/RT)_per_s": 19.2}}}, "species": [{"species": "AlMe2(iBu)", "name": "isobutyldimethylaluminium", "formula": "C6H15Al", "spin": "singlet", "starts_relaxed": {"by the learned potential": 32, "by DFT, until clearly higher": 3}, "in_PBE0-D3(BJ)": {"bonds_to_the_centre": [{"ligand": "Me", "count": 2, "distances_Å": {"Al–C": 1.959}, "bond_order": 0.82, "relaxed_force_constant_N_per_m": 223, "ligand's_intrinsic_charge_e": -0.39}, {"ligand": "iBu", "count": 1, "distances_Å": {"Al–C": 1.966}, "bond_order": 0.81, "relaxed_force_constant_N_per_m": 217, "ligand's_intrinsic_charge_e": -0.37}], "angles_degrees": {"C–Al–C": [119, 120, 121]}, "centre's_charge_e": {"intrinsic": 1.15, "Bader": 2.29}, "dipole_moment_D": 0.11, "highest_filled_level_eV": -7.1, "orbital_gap_eV": 6.68, "zero_point_energy_kJ_per_mol": 502.5, "entropy_at_298_K_J_per_mol_K": 448, "strongest_harmonic_infrared_bands_[cm⁻¹,km/mol]": [[696, 84], [715, 101], [751, 156], [3027, 71], [3112, 85]], "atoms_Å": "Al 0.000 0.000 0.000; C 1.290 0.259 -1.452; H 1.347 1.315 -1.738; H 2.302 -0.069 -1.203; H 0.977 -0.281 -2.351; C -1.867 0.527 -0.268; H -2.007 1.570 0.041; H -2.561 -0.069 0.330; H -2.178 0.467 -1.313; C 2.474 0.751 2.161; C 2.041 -0.704 2.051; C 2.382 -1.458 3.330; C 0.553 -0.800 1.709; H 2.308 1.293 1.224; H 1.908 1.261 2.947; H 3.535 0.841 2.406; H 2.614 -1.159 1.233; H 2.101 -2.511 3.252; H 1.839 -1.032 4.179; H 3.450 -1.408 3.556; H -0.038 -0.354 2.522; H 0.243 -1.856 1.693"}}, {"species": "AlMe2", "name": "dimethylaluminium", "formula": "C2H6Al", "spin": "doublet", "⟨S²⟩_in_ωB97M-V": 0.751, "starts_relaxed": {"by the learned potential": 16, "by DFT, until clearly higher": 1}, "in_PBE0-D3(BJ)": {"bonds_to_the_centre": [{"ligand": "Me", "count": 2, "distances_Å": {"Al–C": 1.969}, "bond_order": 0.87, "relaxed_force_constant_N_per_m": 207, "ligand's_intrinsic_charge_e": -0.38}], "angles_degrees": {"C–Al–C": [118]}, "centre's_charge_e": {"intrinsic": 0.76, "Bader": 1.49}, "centre's_intrinsic_spin_population": 0.82, "dipole_moment_D": 0.43, "highest_filled_level_eV": -4.98, "orbital_gap_eV": 3.22, "zero_point_energy_kJ_per_mol": 182.5, "entropy_at_298_K_J_per_mol_K": 312, "strongest_harmonic_infrared_bands_[cm⁻¹,km/mol]": [[672, 60], [738, 74], [1185, 15], [3021, 20], [3096, 20]], "atoms_Å": "Al 0.000 0.000 0.000; C 1.318 0.238 1.444; H 0.907 0.658 2.362; H 1.767 -0.732 1.685; H 2.128 0.891 1.100; C 0.656 -0.666 -1.733; H 1.182 -1.616 -1.586; H -0.125 -0.820 -2.479; H 1.383 0.043 -2.143"}}, {"species": "iBu", "name": "isobutyl radical", "formula": "C4H9", "smiles": "[CH2]C(C)C", "spin": "doublet", "⟨S²⟩_in_ωB97M-V": 0.753}], "run_times": ["search over shapes, conformers and spins, with the learned potential OrbMol-v2, 3 runs (9 to 22 atoms): 25 to 114 s each on 4 vCPUs (AMD EPYC).", "PBE0-D3(BJ) relaxations and vibrations, in the DFT code (22 atoms): 200 s on 8 vCPUs (AMD EPYC).", "single points in four functionals, with PBE0's charges and bond orders, in the DFT code (22 atoms): 142 s on 8 vCPUs (AMD EPYC).", "PBE0-D3(BJ) relaxations and vibrations, in the DFT code, 2 runs (9 to 13 atoms): 30 to 43 s each on 4 vCPUs (AMD EPYC).", "single points in four functionals, with PBE0's charges and bond orders, in the DFT code, 2 runs (9 to 13 atoms): 35 to 47 s each on 4 vCPUs (AMD EPYC).", "CCSD(T) in a triple-zeta basis, and MP2 in a quadruple-zeta one, in the DFT code (22 atoms): 401 s on 16 vCPUs (AMD EPYC).", "CCSD(T) in a triple-zeta basis, and MP2 in a quadruple-zeta one, in the DFT code, 2 runs (9 to 13 atoms): 18 to 80 s each on 8 vCPUs (AMD EPYC).", "PBE0-D3(BJ) single points of the two unrelaxed fragments, in the DFT code (9 atoms): 9 s on 4 vCPUs (AMD EPYC)."]}